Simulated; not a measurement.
{"formula": "Ca4Au2N", "space_group": "I4/mmm", "property": "orbital make-up of the electronic states", "method": {"name": "r²SCAN, with Löwdin's projections of the states", "program": "our DFT code", "known_error": "In our tests on 61 crystals, our DFT code and VASP agreed within 0.05 eV on a centre and 1 point on a share nine times in ten, but another choice of orbitals often changes a share by 10 to 60% of itself, and typically moves a centre by 0.1 eV, or by 0.3 for an early metal's d and 0.7 for a metal's p."}, "notes": ["Our DFT code projects the states on free atoms' orbitals, made orthogonal by Löwdin's method, and our own script averages over energy, so counts and shares are approximate.", "A shell's centre is the mean energy of the middle 80% of its filled states, over all its element's atoms, and its marks are the means around their 10% and 90% points. Its count includes its share of the bonds, so a formally empty shell has one too.", "What a shell has below the lowest energy that is counted, as in the 2s bands of N, O and F, is left out, so its count can be short.", "Energies are from the Fermi level, and states are counted down to −12 eV. A shell may have gaps between its marks, so its centre is a mean and needn't be a level. Weight in a distant band can pull a mark far out, and the centre too.", "Densities of states are of both spins, and are converged to about 5%, except beside narrow peaks and in dips. Those at the Fermi level are averaged over about 0.1 eV, so beside a steep edge they take in its tail.", "The empty d shell of Ca is projected on for the shares, and not for the counts.", "The d shell of Ca is wide enough to take in part of the neighbours' states, so its weight at the Fermi level can be too high.", "These states are calculated without spin–orbit coupling, which would split Au 5d."], "caution": "Some of these results are doubtful; see the notes after them.", "values": {"filled_shells": {"Au 5d": {"electrons_per_atom": 9.9, "centre_eV": -4.51, "lower_mark_eV": -4.7, "upper_mark_eV": -4.3}, "N 2p": {"electrons_per_atom": 4.9, "centre_eV": -2.05, "lower_mark_eV": -2.8, "upper_mark_eV": -1.2}}, "states_at_the_fermi_level_per_eV_per_atom": 0.32, "mean_states_per_eV_per_atom_in_ranges_from_the_fermi_level": {"−1.5 to 0 eV": 0.36, "−0.3 to 0 eV": 0.63, "0 to 0.3 eV": 0.21, "0 to 1.5 eV": 0.59}, "shares_at_the_fermi_level_percent": {"Ca 3d": 43, "N 2p": 5, "Au 5d": 1, "the rest": 51}, "states_at_the_fermi_level_per_eV_per_atom_of_its_element": {"Ca 3d": 0.24, "Au 5d": 0.015, "N 2p": 0.12}}, "structure": {"cell": {"a": 4.731, "c": 15.097}, "sites": [["Ca", "4c", 0, 0.5, 0], ["Ca", "4e", 0, 0, 0.1627], ["Au", "4e", 0, 0, 0.3618], ["N", "2a", 0, 0, 0]], "relaxed_in": "r²SCAN", "starting_structure": "a calculated one from the Alexandria database"}, "ground_state": {"method": "r²SCAN", "program": "our DFT code", "energy_above_hull_meV_per_atom": 45, "magnetic_order": "none"}, "notes_on_the_results": {"notes": ["Within 1.5 eV of the Fermi level the density of states, per eV and atom and averaged over about 0.1 eV, is highest (1.16) at +1.25 eV. It stays above half of that from +0.78 to +1.48 eV. Within 1.5 eV of the Fermi level it is lowest (0.091) at −1.10 eV.", "The rest of the states lies in shells that aren't named, such as most elements' outer s, or in no orbital, as between the atoms. At the Fermi level it is so large that the named shells are a poor description. Most metals' empty p shells aren't projected on, so their neighbours' counts and shares take in part of that weight."]}, "run_times": {"this_property": ["Our DFT code, r²SCAN single point with density of states, 2 runs (7 atoms, 8×8×8 k-mesh, 15×15×15 k-mesh for the density of states): 14 to 15 s each on 16 vCPUs (AMD EPYC).", "Of these, the runs added for the analysis of the shells (methods run: r²SCAN) used 3.7 vCPU-minutes.", "Of these, the runs added for the analysis of the Fermi level (methods run: r²SCAN) used 4.0 vCPU-minutes.", "A calculation may also rest on runs that weren't added for it."]}}